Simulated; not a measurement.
{"formula": "BaAg2SnTe3Se", "space_group": "P1", "property": "infrared spectrum", "method": {"name": "r²SCAN+rVV10, from the harmonic vibrations at Γ and the Born charges, with the response to a field in r²SCAN", "program": "dft", "known_error": "In our tests of r²SCAN on 200 measured infrared and Raman lines of 41 crystals, half of the frequencies were within 1.6% and nine in ten within 7%, soft ones worst, but no intensity was compared with a measurement."}, "notes": ["By symmetry, the optical modes are 21A, seen in both Raman and infrared spectra.", "Only a few kinds of bond are examined in naming a mode's motion, so it may also stretch others.", "The lines are at their harmonic, transverse frequencies. Stability away from Γ wasn't calculated. Intensities are areas, averaged over directions and for a mole of the formula as it's written. A relative one has the largest as 100. Only the main shares of the kinetic energy are given.", "The values leave out spin–orbit coupling.", "The remaining notes are on the crystal's structure and ground state.", "r²SCAN+rVV10 puts Cu's and Ag's filled d levels too high, so such a compound's gap is typically 0.6 to 1.1 eV too narrow, and can close."], "caution": "Some of these results are doubtful; see the notes after them.", "values": {"infrared_active_lines": 21, "strongest_line_cm-1": null}, "structure": {"cell": {"a": 6.913, "b": 6.9, "c": 6.987, "alpha": 109.08, "beta": 115.9, "gamma": 102.51}, "sites": [["Ag", "1a", 0, 0, 0], ["Ag", "1a", 0.3768, 0.4158, 0.1493], ["Ba", "1a", 0.1834, 0.7509, 0.5073], ["Sn", "1a", 0.7131, 0.2148, 0.5096], ["Te", "1a", 0.1007, 0.5967, 0.916], ["Te", "1a", 0.3176, 0.267, 0.4892], ["Te", "1a", 0.6687, 0.2114, 0.0964], ["Se", "1a", 0.7298, 0.8581, 0.5378]], "relaxed_in": "r²SCAN+rVV10", "starting_structure": "a calculated one from the Open Quantum Materials Database"}, "ground_state": {"method": "r²SCAN+rVV10", "program": "dft", "energy_above_hull_meV_per_atom": 40, "magnetic_order": "none"}, "notes_on_the_results": {"notes": ["In r²SCAN+rVV10 the least direct gap is only 0.23 eV, under our limit of 0.3 eV, below which the response to a field may not be converged. So the spectrum's numbers are only as calculated, and none but the number of lines counts as a value.", "The second strongest line, at 110 cm⁻¹, is 83% as strong as the strongest, so a small error could make them change places.", "The Born charges, as means over directions and each element's atoms, are 1.13 for Ag, 2.82 for Ba, 2.84 for Sn, −1.90 for Te and −2.20 for Se. A line's dipole needn't follow from the mean Born charges, since their principal values run from 0.47 to 1.75 for Ag, from −2.46 to −1.26 for Te and from −2.97 to −1.57 for Se.", "The highest longitudinal wave lies at 230 cm⁻¹.", "The remaining notes are on the crystal's structure and ground state.", "The crystal's relaxation moved far from the starting structure."]}, "run_times": {"this_property": ["r²SCAN+rVV10 finite-difference Γ-point phonons with their ground state (8 atoms, 180 k-points): 6.6 min on 16 vCPUs (Intel Xeon).", "r²SCAN DFPT permittivity and Born charges with their ground state (8 atoms, 180 k-points, further k-points of its own for the field's response): 3.6 min on 16 vCPUs (Intel Xeon).", "Together these used 2.7 vCPU-hours."]}}